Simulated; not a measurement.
{"formula": "Mg5Ag4Ga4", "space_group": "I4/m", "property": "plasma frequency and Fermi velocity", "method": {"name": "r²SCAN", "program": "The DFT code and BoltzTraP2 26.3.1", "known_error": "In our tests on 28 metals, its plasma frequencies missed the measured ones by 13% in the median and were mostly too high, most of all in the magnets Fe and FeSn, at 1.7 and 2.6 times the measured."}, "notes": ["BoltzTraP2 interpolated the bands from 7503 irreducible k-points. The sums over the Fermi surface are at 300 K, without spin–orbit coupling. The plasma frequency is Drude's, unscreened. All electrons are taken to have one mean free path λ, which isn't calculated. Correlations that make electrons heavier are left out."], "values": {"plasma_frequency_eV": 5.92, "rms_fermi_velocity_1e5_m_per_s": 8.86, "resistivity_times_mean_free_path_1e-16_ohm_m2": 13.3, "lowest_plasma_frequency_eV": 5.44, "highest_plasma_frequency_eV": 6.79, "resistivity_times_mean_free_path_along_best_axis_1e-16_ohm_m2": 10.6, "resistivity_times_mean_free_path_along_worst_axis_1e-16_ohm_m2": 15.3}, "structure": {"cell": {"a": 11.165, "c": 3.952}, "sites": [["Mg", "2a", 0, 0, 0], ["Mg", "8h", 0.2918, 0.368, 0], ["Ag", "8h", 0.0595, 0.2357, 0], ["Ga", "8h", 0.1031, 0.5817, 0]], "relaxed_in": "r²SCAN", "starting_structure": "a calculated one from the Alexandria database"}, "ground_state": {"method": "r²SCAN", "program": "dft", "energy_above_hull_meV_per_atom": 112, "magnetic_order": "none"}, "notes_on_the_results": {"notes": ["The plasma frequency is 5.44 eV in the ab plane and 6.79 along c, with a root mean square of 5.92. On their own k-mesh, these sums have 0.32 states per eV and atom at the Fermi level.", "The resistivity times λ is 15.3 × 10⁻¹⁶ Ω m² in the ab plane and 10.6 along c, with a harmonic mean of 13.3."]}, "run_times": {"this_property": ["r²SCAN single point with band energies, 19 runs (13 atoms, 180 k-points): from 11 s (bands at 353 k-points) to 2.3 min (bands at 880 k-points) on 16 vCPUs, summing to 12 min.", "BoltzTraP2, band interpolation and Boltzmann transport, 5 runs (13 atoms, 8 bands): from 10 s (53 irreducible k-points) to 46 s (2,639 irreducible k-points) on 4 vCPUs (AMD EPYC), summing to 1.8 min.", "BoltzTraP2, band interpolation and Boltzmann transport (13 atoms, 8 bands, 7,503 irreducible k-points): 3.3 min on 32 vCPUs (AMD EPYC).", "Together these used 5.1 vCPU-hours."]}}